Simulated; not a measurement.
{"formula": "Ca2Rh2Bi", "space_group": "C2/c", "property": "Bader charges", "method": {"name": "r²SCAN, with Bader's analysis of the density", "program": "our DFT code", "known_error": "In our tests on over 100 crystals, our DFT code's and VASP's mean charges of an element differed by 0.01 e in the median, and by about 0.3 e at most, in perchlorates, where our DFT code's match a calculation with all the electrons."}, "notes": ["A Bader charge is not an oxidation state: in a salt it's usually smaller, and in an alloy it also counts how the atoms share the space.", "Our own script averages the atoms' charges, and gives any maximum of the density on a bond between two like atoms of a non-metal or metalloid to those atoms.", "Electrons between the atoms, as in an electride, count as an atom's unless the density has a maximum there.", "The values leave out spin–orbit coupling."], "values": {"mean_charges_e": {"Ca": 1.36, "Rh": -1.15, "Bi": -0.42}, "mean_basin_volumes_Å3": {"Ca": 14.3, "Rh": 27.0, "Bi": 30.8}}, "structure": {"cell": {"a": 10.096, "b": 5.695, "c": 8.125, "beta": 103.6}, "sites": [["Ca", "8f", 0.148, 0.1505, 0.1483], ["Rh", "8f", 0.1383, 0.3586, 0.4993], ["Bi", "4e", 0, 0.6424, 0.25]], "relaxed_in": "r²SCAN", "starting_structure": "a calculated one from the Alexandria database"}, "ground_state": {"method": "r²SCAN", "program": "our DFT code", "energy_above_hull_meV_per_atom": 65, "magnetic_order": "none"}, "run_times": {"this_property": ["Our DFT code, r²SCAN single point with Bader charges (10 atoms, 405 k-points): 13 s on 16 vCPUs (AMD EPYC)."]}}